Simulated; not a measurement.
{"formula": "PbPtNpO6", "space_group": "P-31c", "property": "Mössbauer parameters", "of": {"nucleus": "237Np"}, "method": {"name": "r²SCAN", "program": "dft", "known_error": "In our tests its isomer shifts missed 6 measured ones by 6 mm/s on average, of a range of 92."}, "notes": ["The parameters are for atoms at rest. They are calculated with harder PAW data than usual. Velocities are for the γ ray of 59.54 keV. The coupling is eQVzz, for the ground level's tabulated quadrupole moment Q of +3886 mb (Stone, IAEA, INDC(NDS)-0833, 2021).", "The isomer shift is against NpAl₂, from the density at the nucleus by a straight line that is fitted to the measured shifts of 6 sites. So few sites, of which only one is in a metal, make the known error itself unsure. The one of Np(VI) was missed by 16 mm/s when it was left out of the fit. We haven't compared this nucleus's calculated couplings with measured ones.", "Spin–orbit coupling is left out, which can move the gradients at and beside Pb, Pt and Np. In our tests it moved some heavy elements' by next to nothing, and Bi's in Bi₂Se₃ by over half.", "The gradients are those of the magnetic state, whose order, uneven filling of the orbitals or slight distortion can give a site a gradient or an asymmetry that the structure's symmetry forbids.", "The remaining notes are on the crystal's structure and ground state.", "A partly filled 5f shell has several states in r²SCAN, and a calculation can end in one that is up to 0.1 eV per atom above the lowest, with another gap and another ranking of the magnetic orders.", "The ground state's moments on neptunium are the spins alone, without the orbital moments that spin–orbit coupling brings. The real moments on neptunium, and their order, may be quite different, or they may vanish.", "r²SCAN puts the filled 5f levels of neptunium too high and the empty ones too low, so the real gap may be much wider than r²SCAN's, as it was by 1.5 to 2 eV in our tests of three dioxides.", "With spin–orbit coupling a gap in r²SCAN is usually too narrow, so it needn't be nearer the real one than the gap without.", "r²SCAN can choose the wrong magnetic order, or give one to a crystal that really has none."], "caution": "The crystal's structure or ground state is in some doubt; see the notes after the results.", "structure": {"cell": {"a": 5.329, "c": 11.079}, "sites": [["Pb", "2b", 0, 0, 0], ["Pt", "2c", "1/3", "2/3", 0.25], ["Np", "2d", "2/3", "1/3", 0.25], ["O", "12i", 0.0087, 0.3637, 0.1479]], "relaxed_in": "r²SCAN", "starting_structure": "a calculated one from the Alexandria database"}, "values": {"sites": {"Np": {"isomer_shift_mm_per_s": -57, "quadrupole_coupling_mm_per_s": null}}}, "ground_state": {"method": "r²SCAN", "program": "dft", "energy_above_hull_meV_per_atom": 54, "magnetic_order": "antiferromagnetic", "kind_of_order_is_decided_in_this_method": false}, "notes_on_the_results": {"notes": ["At Np the calculation gives a quadrupole coupling eQVzz of +44.25 mm/s, from Vzz = +22.6 along c and η = 0, with Vzz in 10²¹ V/m².", "No quadrupole coupling is given as a value, since the f shell may be partly filled, and this calculation can't be relied on for which of its orbitals are filled.", "No hyperfine field is given, since at Np it usually comes mostly from the 5f electrons' orbital moment, which needs spin–orbit coupling.", "The remaining notes are on the crystal's structure and ground state.", "The magnetic order is undecided, since the lowest states are too close to rank with confidence.", "The gap depends on the order: in r²SCAN and on the same k-points, another state, with a net moment of 1.0 μB per formula unit, has a gap that is 0.08 eV narrower."]}, "run_times": {"this_property": ["r²SCAN single point with electric field gradients (18 atoms, 196 k-points, spin-polarised, 800 eV cutoff): 55 s on 16 vCPUs (AMD EPYC)."]}}